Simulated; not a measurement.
{"formula": "CaPd6Sn6", "space_group": "Immm", "property": "Bader charges", "method": {"name": "r²SCAN, with Bader's analysis of the density", "program": "our DFT code", "known_error": "In our tests on over 100 crystals, our DFT code's and VASP's mean charges of an element differed by 0.01 e in the median, and by about 0.3 e at most, in perchlorates, where our DFT code's match a calculation with all the electrons."}, "notes": ["Sites are numbered by element in the order of the structure's list, and are given only where an element's atoms differ by 0.05 e or more.", "A Bader charge is not an oxidation state: in a salt it's usually smaller, and in an alloy it also counts how the atoms share the space.", "Our own script averages the atoms' charges, and gives any maximum of the density on a bond between two like atoms of a non-metal or metalloid to those atoms.", "Electrons between the atoms, as in an electride, count as an atom's unless the density has a maximum there.", "The values leave out spin–orbit coupling."], "structure": {"cell": {"a": 5.739, "b": 8.879, "c": 9.903}, "sites": [["Ca", "2a", 0, 0, 0], ["Pd", "4h", 0, 0.2477, 0.5], ["Pd", "8k", 0.25, 0.25, 0.25], ["Sn", "4g", 0, 0.3403, 0], ["Sn", "4i", 0, 0, 0.3347], ["Sn", "4j", 0.5, 0, 0.1678]], "relaxed_in": "r²SCAN", "starting_structure": "a calculated one from the Alexandria database"}, "values": {"mean_charges_e": {"Ca": 1.36, "Pd": -0.52, "Sn": 0.3}, "charges_of_unlike_sites_e": {"Sn1": 0.19, "Sn2": 0.43, "Sn3": 0.27}, "mean_basin_volumes_Å3": {"Ca": 13.9, "Pd": 18.5, "Sn": 21.2}}, "ground_state": {"method": "r²SCAN", "program": "our DFT code", "energy_above_hull_meV_per_atom": 41, "magnetic_order": "none"}, "run_times": {"this_property": ["Our DFT code, r²SCAN single point with Bader charges (13 atoms, 360 k-points): 20 s on 16 vCPUs (Intel Xeon)."]}}